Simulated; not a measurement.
{"formula": "Ba6Pd2N", "space_group": "P2_1/c", "property": "plasma frequency and Fermi velocity", "method": {"name": "r²SCAN", "program": "The DFT code and BoltzTraP2 26.3.1", "known_error": "In our tests on 28 metals, its plasma frequencies missed the measured ones by 13% in the median and were mostly too high, most of all in the magnets Fe and FeSn, at 1.7 and 2.6 times the measured."}, "notes": ["BoltzTraP2 interpolated the bands from 649 irreducible k-points. The sums over the Fermi surface are at 300 K, without spin–orbit coupling. The plasma frequency is Drude's, unscreened. All electrons are taken to have one mean free path λ, which isn't calculated. Correlations that make electrons heavier are left out.", "These are the figures of the magnetic order that is given, and can change much with that order."], "caution": "The crystal's structure or ground state is in some doubt; see the notes after the results.", "values": {"plasma_frequency_eV": 1.47, "rms_fermi_velocity_1e5_m_per_s": 2.08, "resistivity_times_mean_free_path_1e-16_ohm_m2": 51.4, "lowest_plasma_frequency_eV": 1.36, "highest_plasma_frequency_eV": 1.54, "resistivity_times_mean_free_path_along_best_axis_1e-16_ohm_m2": 46.6, "resistivity_times_mean_free_path_along_worst_axis_1e-16_ohm_m2": 61.9, "spin_polarisation_of_current_percent": -1}, "structure": {"cell": {"a": 7.521, "b": 8.359, "c": 13.187, "beta": 125}, "sites": [["Ba", "4e", 0.1108, 0.0421, 0.2345], ["Ba", "4e", 0.2177, 0.7041, 0.0608], ["Ba", "4e", 0.3641, 0.1574, 0.0655], ["Pd", "4e", 0.2925, 0.1067, 0.7514], ["N", "2a", 0, 0, 0]], "relaxed_in": "r²SCAN", "starting_structure": "a calculated one from the Alexandria database"}, "ground_state": {"method": "r²SCAN", "program": "dft", "energy_above_hull_meV_per_atom": 49, "magnetic_order": "ferromagnetic", "kind_of_order_is_decided_in_this_method": false}, "notes_on_the_results": {"notes": ["The plasma frequency is 1.54 eV at 15° from a, 1.51 along b and 1.36 at 15° from the normal to the ab plane, with a root mean square of 1.47.", "The resistivity times λ is 46.6 × 10⁻¹⁶ Ω m² at 4° from a, 48.2 along b and 61.9 at 4° from the normal to the ab plane, with a harmonic mean of 51.4.", "The mean plasma frequency is 1.04 eV for the majority spin and 1.05 eV for the minority spin, which add in squares. In these sums the two spins have 0.31 and 0.41 states per eV and atom, with root-mean-square velocities of 2.23 and 1.96 × 10⁵ m/s. With one relaxation time, the current's spin polarisation is 1%, in favour of the minority spin.", "The remaining notes are on the crystal's structure and ground state.", "The magnetic order is undecided, since no order with opposed spins was tried. DFT often gives a metal weak moments that the real one lacks, so this one's may not be real."]}, "run_times": {"this_property": ["r²SCAN single point with band energies, 8 runs (18 atoms, 140 k-points, spin-polarised): from 2.0 min (bands at 95 k-points) to 7.5 min (bands at 325 k-points) on 16 vCPUs, summing to 32 min.", "BoltzTraP2, band interpolation and Boltzmann transport, 4 runs (18 atoms): from 2 s (19 bands, 39 irreducible k-points) to 5 s (19 bands, 649 irreducible k-points) on 4 vCPUs (AMD EPYC), summing to 14 s.", "Together these used 8.6 vCPU-hours."]}}